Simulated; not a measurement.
{"formula": "SrPd3O4", "space_group": "Pm-3n", "property": "electric field gradients and quadrupole couplings", "method": {"name": "r²SCAN", "program": "dft", "known_error": "In our tests on 74 crystals, 83 quadrupole couplings of various elements lay typically 10% from the measured ones, and within 25% four times in five, though small ones can be far off."}, "notes": ["The gradients are for atoms at rest. Vzz is the tensor's principal value of largest size. A coupling is the size of eQVzz/h, for the isotope's tabulated quadrupole moment Q (Stone, IAEA, INDC(NDS)-0833, 2021)."], "caution": "The crystal's structure or ground state is in some doubt; see the notes after the results.", "values": {"sites": {"Sr": {"Vzz_1e21_V_per_m2": 0.0}, "Pd": {"Vzz_1e21_V_per_m2": null}, "O": {"Vzz_1e21_V_per_m2": -14.4, "asymmetry": 0.0, "Vzz_axis": "along ⟨111⟩", "isotope": "17O", "quadrupole_coupling_size_MHz": 8.94, "highest_NQR_line_MHz": 2.68}}}, "structure": {"cell": {"a": 5.844}, "sites": [["Sr", "2a", 0, 0, 0], ["Pd", "6c", 0.25, 0, 0.5], ["O", "8e", 0.25, 0.25, 0.25]], "relaxed_in": "r²SCAN", "starting_structure": "a measured one from the Crystallography Open Database"}, "ground_state": {"method": "r²SCAN", "program": "dft", "energy_above_hull_meV_per_atom": 0, "magnetic_order": "none"}, "notes_on_the_results": {"notes": ["In 10²¹ V/m², Vzz comes out as −9.78 (asymmetry 0.00) at Pd. That isn't given as a value, since it's what is left of large parts that cancel, on which our codes have disagreed.", "Among the atoms of O, Vzz lies along 4 different directions.", "By Löwdin's projections, O's p orbital along the axis of Vzz holds 1.84 electrons, and the two across it 1.53 each on average. These counts move charge from anions to cations, so they compare only between sites with like neighbours, and to about 0.03 electron. In our tests such counts followed large changes of a gradient, but not always those of about 10%.", "The remaining notes are on the crystal's structure and ground state.", "The ground state's bands, in r²SCAN, touch or overlap only slightly, and that functional can close a real gap."]}, "run_times": {"this_property": ["r²SCAN single point with electric field gradients (16 atoms, 11×11×11 k-mesh): 7 s on 16 vCPUs (Intel Xeon).", "r²SCAN single point with electric field gradients (16 atoms, 500 k-points): 10 s on 4 vCPUs (AMD EPYC).", "r²SCAN single point (16 atoms, 500 k-points): 17 s on 4 vCPUs (AMD EPYC).", "Together these used 3.7 vCPU-minutes."]}}